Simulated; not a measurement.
{"formula": "C4H12Cl4N2Pt", "space_group": "Cmce", "property": "band gap", "method": {"name": "HSE06, without phonons or spin–orbit coupling, but for the values that name the coupling", "program": "dft", "known_error": ""}, "notes": ["If this gap lies between the filled and the empty d levels of Pt, excitations within that shell can absorb light far below it.", "The change that spin–orbit coupling makes to the gap is from HSE06 made self-consistent with it.", "Coordinates of k are in the reciprocal axes of the conventional cell."], "values": {"band_gap_eV": 3.69, "gap_type": "direct", "valence_top_at": "zone-boundary point k = (1, 0, 0)", "conduction_bottom_at": "zone-boundary point k = (1, 0, 0)", "least_direct_gap_eV": 3.69, "band_gap_with_spin_orbit_eV": 3.48, "least_direct_gap_with_spin_orbit_eV": 3.48}, "structure": {"cell": {"a": 12.005, "b": 8.531, "c": 10.134}, "sites": [["N", "8f", 0, 0.1175, 0.4001], ["H", "8f", 0, 0.0528, 0.3138], ["H", "8f", 0, 0.2341, 0.3732], ["H", "16g", 0.1046, 0.1659, 0.5604], ["H", "16g", 0.1749, 0.1062, 0.4146], ["Pt", "4a", 0, 0, 0], ["C", "16g", 0.1031, 0.0842, 0.4774], ["Cl", "16g", 0.1347, 0.0484, 0.8429]], "relaxed_in": "r²SCAN+rVV10", "starting_structure": "a measured one from the Crystallography Open Database"}, "ground_state": {"method": "r²SCAN+rVV10", "program": "dft", "energy_above_hull_meV_per_atom": 103, "band_gap_eV": 2.45, "band_gap_with_spin_orbit_eV": 2.22, "magnetic_order": "none"}, "notes_on_the_results": {"notes": ["The valence bands are as high at Γ, to within 0.01 eV."]}, "run_times": {"this_property": ["HSE06 single point with band energies (46 atoms, 3×3×3 k-mesh, bands at 9 k-points): 29 s on 16 vCPUs (AMD EPYC).", "HSE06 single point (46 atoms, 8 k-points): 14 s on 16 vCPUs (AMD EPYC).", "HSE06+SOC single point (46 atoms, 8 k-points): 82 s on 16 vCPUs (AMD EPYC).", "Together these used 33 vCPU-minutes."]}}